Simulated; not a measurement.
{"formula": "CuInTe2", "space_group": "R3m", "property": "band gap", "method": {"name": "HSE06, without phonons or spin–orbit coupling, but for the values that name the coupling", "program": "dft", "known_error": "In our tests HSE06 closed several narrow gaps, of up to 0.3 eV, and an optical one of 0.75 eV. A zero can also be false where the real crystal has a lower symmetry."}, "notes": ["The calculation keeps the crystal's symmetry, so it could miss a gap that needs orbitals or charges to order, or atoms to pair.", "The remaining notes are on the crystal's structure and ground state.", "r²SCAN+rVV10 puts Cu's and Ag's filled d levels too high, so such a compound's gap is typically 0.6 to 1.1 eV too narrow, and can close."], "structure": {"cell": {"a": 4.368, "c": 21.603}, "sites": [["Cu", "3a", 0, 0, 0], ["In", "3a", 0, 0, 0.4813], ["Te", "3a", 0, 0, 0.3551], ["Te", "3a", 0, 0, 0.8771]], "relaxed_in": "r²SCAN+rVV10", "starting_structure": "a calculated one from the Materials Project"}, "values": {"band_gap_eV": 0.0, "band_gap_with_spin_orbit_eV": 0.0}, "measured": ["Measured on CuInTe2 (chalcopyrite, I-42d): band gap 0.95 eV (298 K).", "Measured on CuInTe2 (I-42d): band gap 0.95 eV."], "ground_state": {"method": "r²SCAN+rVV10", "program": "dft", "energy_above_hull_meV_per_atom": 50, "band_gap_eV": 0.0, "band_gap_with_spin_orbit_eV": 0.0, "magnetic_order": "none"}, "notes_on_the_results": {"notes": ["The bands touch, cross or nearly do, so any gap is under 0.05 eV.", "The band edges aren't followed once the gap has closed, so how far the bands overlap or have crossed is unknown.", "When HSE06 is made self-consistent with spin–orbit coupling, any gap is still under 0.05 eV.", "The remaining notes are on the crystal's structure and ground state.", "The crystal lies 50 meV per atom above another structure of this formula, a measured one (COD 1542207) in space group I-42d."]}, "run_times": {"this_property": ["HSE06 single point with band energies (4 atoms, 108 k-points, bands at 2 k-points): 21 s on 16 vCPUs (AMD EPYC).", "HSE06 single point (4 atoms, 108 k-points): 12 s on 16 vCPUs (AMD EPYC).", "HSE06+SOC single point with band energies, 2 runs (4 atoms, 108 k-points): 74 s (bands at 1 k-point) and 2.9 min (bands at 3 k-points) on 16 vCPUs (AMD EPYC).", "Together these used 75 vCPU-minutes."]}}